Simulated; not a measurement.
{"formula": "RbNa2B6O10Cl", "space_group": "P2_12_12_1", "property": "spin–orbit splittings at the band edges", "method": {"name": "r²SCAN with spin–orbit coupling", "program": "dft", "known_error": "In our tests on 11 semiconductors with no atom heavier than tellurium, r²SCAN's split-off energies were typically 5% under the measured ones (in Carrier and Wei, arXiv:cond-mat/0403409), while its gaps are usually too narrow, and its spin splittings have had only one test against measurement (Sakano et al., arXiv:1205.3005)."}, "notes": ["The bands, and so the gap, were made self-consistent with spin–orbit coupling, with no atom moved.", "Coordinates of k are in the reciprocal axes of the conventional cell.", "The remaining notes are on the crystal's structure and ground state.", "The gap in r²SCAN is typically 20 to 30% too narrow, by our tests."], "structure": {"cell": {"a": 8.381, "b": 9.59, "c": 12.731}, "sites": [["Rb", "4a", 0.0233, 0.2447, 0.2644], ["Na", "4a", 0.0435, 0.2825, 0.7592], ["Na", "4a", 0.2426, 0.4958, 0.036], ["B", "4a", 0.0377, 0.2357, 0.9884], ["B", "4a", 0.0438, 0.7602, 0.9779], ["B", "4a", 0.1141, 0.0009, 0.9213], ["B", "4a", 0.1999, 0.0051, 0.7269], ["B", "4a", 0.2131, 0.1367, 0.5591], ["B", "4a", 0.2115, 0.8666, 0.5601], ["O", "4a", 0.0093, 0.1236, 0.9239], ["O", "4a", 0.0091, 0.8774, 0.9202], ["O", "4a", 0.0574, 0.151, 0.5133], ["O", "4a", 0.0651, 0.8439, 0.504], ["O", "4a", 0.174, 0.2459, 0.0471], ["O", "4a", 0.1848, 0.882, 0.6737], ["O", "4a", 0.183, 0.7479, 0.0331], ["O", "4a", 0.2067, 0.1291, 0.6744], ["O", "4a", 0.2128, 0.9985, 0.0208], ["O", "4a", 0.2195, 0.0036, 0.8326], ["Cl", "4a", 0.2415, 0.5156, 0.312]], "relaxed_in": "r²SCAN", "starting_structure": "a measured one from the Crystallography Open Database"}, "values": {"r²SCAN_gap_without_the_coupling_eV": 5.79, "r²SCAN_gap_with_the_coupling_eV": 5.79, "valence_top_at": "zone-boundary point k = (0.5, 0, 0)", "conduction_bottom_at": "Γ", "valence_spin_splitting_meV": 0, "conduction_spin_splitting_meV": 0, "conduction_spin_splitting_coefficient_α_eV_Å": "under 0.05"}, "ground_state": {"method": "r²SCAN", "program": "dft", "energy_above_hull_meV_per_atom": 1, "magnetic_order": "none"}, "notes_on_the_results": {"notes": ["Without the coupling, neither edge is a threefold level that lies clear of the other bands, so no split-off energy is given.", "Spins at the valence edge: the band's two branches lie within 1 meV of each other. At the zone-boundary point k = (0.5, 0, 0) the level is fourfold, or nearly, so no one linear coefficient describes it.", "Spins at the conduction edge: the band's two branches lie within 1 meV of each other. Near Γ they have no splitting that is linear in k, or one with a coefficient under 0.05 eV Å."]}, "run_times": {"this_property": ["r²SCAN+SOC single point with band energies (80 atoms, 12 k-points, with a search for the band edges over many further k-points): 9.2 min on 16 vCPUs (AMD EPYC)."]}}